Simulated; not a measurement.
{"formula": "Cs6Br5", "space_group": "C2/m", "property": "magnetic ground state among collinear orders", "method": {"name": "r²SCAN+rVV10", "program": "dft", "known_error": "On insulators without a U in our tests, it told rightly whether a magnet has a net moment or is an antiferromagnet in 124 of 135, missed measured ordered moments by 0.4 μB on average, and gave an order to 9 of 22 that really have none. Its competing phases and elements may have used any of our builds. Put on one zero, their energies agreed within 0.13 meV per atom in nine of ten, but about one magnetic run in fifty ended in another state."}, "notes": ["The moments are spins alone, and a site's is that within a sphere whose radius is about 0.4 of its atom's shortest bond.", "A label such as Cs1 counts that element's sites, in the structure's order."], "caution": "Some of these results are doubtful; see the notes after them.", "structure": {"cell": {"a": 8.867, "b": 15.355, "c": 8.867, "beta": 109.5}, "sites": [["Cs", "4i", 0.25, 0, 0.7508], ["Cs", "8j", 0.2502, 0.1666, 0.2503], ["Br", "2a", 0, 0, 0], ["Br", "4g", 0, 0.3325, 0], ["Br", "4h", 0, 0.1665, 0.5]], "relaxed_in": "r²SCAN+rVV10", "starting_structure": "a calculated one from the Alexandria database"}, "values": {"magnetic_order": "antiferromagnetic", "kind_of_order_is_decided_in_this_method": true, "net_moment_μB_per_formula_unit": 0.0, "site_moments_μB": {"Cs1": [0.02, -0.02], "Cs2": [0.02, -0.02]}, "list_of_orders": [{"order": "spins opposed in none of the Cs1–Cs1 pairs at 5.11 Å, 4/7 of the Cs2–Cs2 pairs at 5.12 Å, none of the Cs1–Cs1 pairs at 5.13 Å, none at 7.23 Å, all of the Cs1–Cs2 pairs at 7.24 Å, none of the bridged Cs2–Cs2 pairs at 7.24 Å and none of the Cs1–Cs1 pairs at 7.25 Å", "energy_meV_per_magnetic_atom": -3.3}, {"order": "spins opposed in none of the Cs1–Cs1 pairs at 5.11 Å, 3/7 of the Cs2–Cs2 pairs at 5.12 Å, all of the Cs1–Cs1 pairs at 5.13 Å, all at 7.23 Å, half of the Cs1–Cs2 pairs at 7.24 Å, 2/3 of the bridged Cs2–Cs2 pairs at 7.24 Å and none of the Cs1–Cs1 pairs at 7.25 Å", "energy_meV_per_magnetic_atom": -3.1}, {"order": "the ground state's order (spins opposed in all of the Cs1–Cs1 pairs at 5.11 Å, 4/7 of the Cs2–Cs2 pairs at 5.12 Å, none of the Cs1–Cs1 pairs at 5.13 Å, all at 7.23 Å, half of the Cs1–Cs2 pairs at 7.24 Å, 2/3 of the bridged Cs2–Cs2 pairs at 7.24 Å and none of the Cs1–Cs1 pairs at 7.25 Å)", "energy_meV_per_magnetic_atom": -2.6}, {"order": "parallel spins", "energy_meV_per_magnetic_atom": 0}]}, "ground_state": {"method": "r²SCAN+rVV10", "program": "dft", "energy_above_hull_meV_per_atom": 54}, "notes_on_the_results": {"notes": ["By their coarse meshes of k-points, the list's energies can be several meV off.", "Spins are opposed in all of the Cs1–Cs1 pairs at 5.11 Å and in 2/5 of the Cs1–Cs2 pairs at 5.12 Å. Each spin is spread over several atoms or lies between them. The spin density's absolute value adds up to 0.94 μB per formula unit, and the moments within atomic spheres, without their signs, to 0.11. The state that counts as parallel spins has a net moment of 1.00 μB per formula unit.", "This is the lowest state found from 20 collinear starts. The list's distances and energies, per Cs, are from rougher runs with fewer k-points, on the structure relaxed from parallel spins. With the full k-points, and relaxed only where that promised a gain, this state lies 2.2 meV per Cs below parallel spins. Relaxing this order promised next to no gain, so its structure is the one to which the parallel start relaxed. Most of the moment lies outside the spheres of the atoms that count as magnetic, so these energies aren't couplings between those atoms' spins. The list leaves out the starts that lost their opposed spins, or that were compared only on other k-points, and some higher states. With the full k-points, the start that is lowest in the list ends 0.5 meV per Cs above this order, before either is relaxed."]}}